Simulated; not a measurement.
{"material": "amorphous Zn₅₀Ga₂₃Sn₁₅W₁₂ oxide", "nominal_atomic_percent": {"Ga": 9.18, "O": 60.08, "Sn": 5.99, "W": 4.79, "Zn": 19.96}, "how_its_cells_were_made": "The learned potential PET-MAD-S 1.6 cooled 6 melts of about 100 atoms (starting temperature 2900 to 3300 K) at 63 to 73 K/ps, with its pressure corrected to DFT's, to 45% of their starting temperature, and then to 300 K in a few ps. VASP, in r²SCAN+rVV10 without spin, then relaxed each glass's atoms and volume at 0 K. Springs kept the hot anions from pairing. So fast a quench leaves more disorder than a real glass has, and the composition may really crystallise or unmix.", "cell": "Number 6 of 6. One cell's values scatter about the glass's.", "atoms_in_the_cell": {"Ga": 8, "O": 59, "Sn": 6, "W": 5, "Zn": 20}, "structure": {"method": "A learned potential's quench, last relaxed in r²SCAN+rVV10 by our DFT code.", "cubic_cell_side_angstrom": 10.697, "positions_angstrom": {"Ga": [[3.86, 7.73, 5.29], [1.99, 0.69, 1.87], [3.04, 7.96, 9.24], [6.0, 8.02, 8.19], [9.26, 4.87, 1.37], [2.07, 5.69, 3.94], [4.83, 3.24, 8.84], [0.95, 7.26, 6.49]], "O": [[10.04, 9.12, 8.84], [10.48, 2.98, 5.12], [4.39, 8.29, 3.62], [8.63, 3.32, 0.69], [1.03, 0.65, 7.95], [9.16, 8.2, 2.46], [3.75, 1.74, 8.87], [1.31, 0.48, 5.26], [5.33, 3.15, 4.71], [9.96, 5.18, 3.0], [1.48, 0.01, 0.17], [2.57, 2.63, 0.7], [7.97, 8.6, 10.59], [2.79, 2.7, 5.84], [0.2, 2.35, 10.2], [5.63, 4.18, 10.2], [2.2, 8.51, 5.66], [2.15, 3.99, 3.37], [8.95, 6.08, 6.14], [0.04, 7.91, 0.33], [6.24, 9.78, 8.66], [9.46, 0.13, 0.51], [6.21, 2.16, 7.99], [0.45, 4.89, 0.6], [9.65, 10.43, 3.75], [2.97, 7.48, 0.35], [4.21, 0.11, 6.25], [4.33, 4.44, 7.59], [6.39, 1.02, 0.25], [1.46, 3.76, 8.5], [7.01, 6.99, 3.35], [8.5, 6.38, 0.64], [5.5, 2.48, 2.17], [0.52, 1.72, 2.55], [5.84, 0.36, 3.94], [5.91, 7.14, 0.96], [5.15, 8.03, 6.52], [0.91, 5.7, 5.46], [10.36, 8.41, 5.87], [3.71, 5.92, 4.88], [6.97, 4.55, 2.53], [3.79, 10.43, 1.27], [9.94, 6.21, 8.97], [7.9, 3.88, 4.95], [1.74, 7.1, 2.89], [4.19, 5.27, 1.99], [1.4, 9.68, 2.64], [4.68, 7.01, 9.09], [7.5, 9.35, 5.55], [7.71, 7.31, 8.22], [8.04, 1.91, 3.09], [8.68, 3.64, 7.83], [8.19, 1.37, 6.05], [3.1, 1.5, 3.22], [1.92, 7.0, 8.04], [3.21, 9.64, 8.64], [8.74, 0.92, 8.81], [6.89, 9.51, 2.06], [2.92, 4.93, 10.12]], "Sn": [[1.52, 2.32, 4.29], [5.54, 0.42, 1.97], [0.6, 9.52, 4.48], [9.75, 4.84, 4.89], [4.58, 5.9, 0.14], [10.66, 0.33, 9.57]], "W": [[7.53, 7.72, 1.81], [1.44, 3.64, 10.37], [6.84, 3.21, 3.63], [9.42, 7.71, 9.8], [7.97, 2.04, 7.64]], "Zn": [[10.34, 9.52, 1.66], [7.77, 9.97, 3.8], [1.3, 6.62, 1.11], [8.42, 7.91, 6.16], [5.67, 9.72, 5.53], [3.7, 3.38, 2.26], [4.06, 4.21, 5.73], [9.55, 1.83, 1.5], [2.71, 5.28, 8.11], [6.73, 2.97, 0.58], [5.12, 6.51, 3.11], [3.25, 0.27, 10.11], [9.42, 1.47, 4.51], [8.44, 5.53, 7.9], [4.91, 0.26, 8.05], [2.36, 10.27, 6.87], [2.11, 2.19, 7.55], [4.3, 1.39, 4.83], [3.07, 8.54, 2.17], [7.46, 10.39, 10.11]]}}, "density": {"method": "The volume that VASP's r²SCAN+rVV10 gave after the learned potential's quench.", "known_error": "It was 4% from the measured density (root mean square) in 45 oxide glasses and dense films.", "g_per_cm3": 6.03}, "thermal_conductivity": {"method": "Calculated by the harmonic theory of Allen and Feldman, in r²SCAN+rVV10 without spin, by our plane-wave PAW DFT code. That relaxed the cell's atoms again at its volume, to 0.003 eV/Å, and found its force constants by perturbation theory, at 500 eV and Γ. They were interpolated to 4×4×4 wavevectors, with the long-ranged forces of the Born charges. A mode's diffusivity sums its couplings to the others by the heat flux, and we gave that sum's delta function a Gaussian's standard deviation of 1 meV, which is four spacings of the lower half of the modes. The modes have Bose–Einstein statistics, and the structure is frozen at every temperature. Anharmonicity, the long free paths of sound waves, any electrons' heat and a film's interfaces are left out.", "known_error": "It usually reads low, and it failed its check on films. For about 55 bulk oxide glasses at room temperature, it gave a median 0.8 of the measured value, and 0.65 to 1.1 for eight in ten. About a quarter of those were measured as diffusivities, which we multiplied by our own heat capacities. For 19 oxide and nitride films the median was 0.8 too, but that range was 0.5 to 1.6, and it predicted the changes between one laboratory's films no better than assuming none. In–Zn and In–Ga–Zn oxides read 0.45 to 0.75, and no oxide of Hf or Zr could be checked. Other temperatures are nearly unchecked, and the cold values can be much lower still, as Si₃N₄'s was at 100 K.", "at_300_k_w_per_m_k": 0.689, "along_x_y_and_z_at_300_k_w_per_m_k": [0.69, 0.743, 0.636], "by_temperature_w_per_m_k": {"100 K": 0.414, "150 K": 0.53, "200 K": 0.604, "250 K": 0.654, "300 K": 0.689, "400 K": 0.733, "500 K": 0.758, "600 K": 0.772}}, "dielectric_response": {"method": "Perturbation theory in r²SCAN+rVV10 by our DFT code, on a shifted 2×2×2 mesh, with the ions' part from the harmonic modes at Γ. One soft mode can dominate that part in a cell.", "known_error": "These weren't themselves checked against measurements. In 356 oxide cells both constants were a median 2% above those of a method in VASP, whose static constant erred by about 25% against measured oxides. That one was 1.6 to 1.8 times too high for five of nine films with much La or Zr, and only 0.4 to 0.6 of the four highest measured constants, those of Nb₂O₅, SrTa₂O₆, LaLuO₃ and a bismuth borate.", "electronic_dielectric_constant": 4.01, "static_dielectric_constant": 14.8, "mean_born_charges_e": {"Ga": 2.96, "O": -2.02, "Sn": 4.14, "W": 5.37, "Zn": 2.21}}, "run_times": ["r²SCAN+rVV10 relaxation, perturbation theory with a field and Allen–Feldman sums in our DFT code (98 atoms): 681 s on 16 vCPUs (AMD EPYC)."]}